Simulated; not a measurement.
{"material": "amorphous B₄₅Zn₂₂Al₁₇Ca₁₆ oxide", "family": "silicate glasses and oxynitrides", "design": {"base": "B", "second": "Al", "second_percent": 17, "third": "Ca", "third_percent": 16, "fourth": "Zn", "fourth_percent": 22, "nitrogen": 0}, "nominal_atomic_percent": {"Al": 7.36, "B": 19.48, "Ca": 6.93, "O": 56.71, "Zn": 9.52}, "method": "The learned potential PET-MAD-S 1.6 cooled 6 melts of about 100 atoms (starting temperature 2600 to 3400 K) at 71 to 94 K/ps, with its pressure corrected to DFT's, to 45% of their starting temperature, and then to 300 K in a few ps. r²SCAN+rVV10 then relaxed each glass's atoms and volume at 0 K. Springs kept the hot anions from pairing. So fast a quench leaves more disorder than a real glass has, and the composition may really crystallise or unmix. VASP then calculated the cells in r²SCAN+rVV10 at one k-point, without spin. A cell counts as relaxed if no force is over 0.15 eV/Å. A learned potential proposes how the ions follow a strain or a field, and directions in which it slides are pinned. That can leave one cell's modulus a fifth too high. The moduli are Voigt's averages, an upper bound. Neighbours are counted within 1.32 times the cation's usual distance to its three nearest anions, and their means are over the cations. The mean bond length averages each kind of bond's median. The formation energy is from the elements' crystals and molecules, whose runs had their own cutoff and k-meshes, with no correction. The electrons' responses are plain r²SCAN's. The spectrum is of independent electrons on a finer mesh, with the empty bands raised by HSE06's shift. Tauc's line is fitted where α is 30,000 to 200,000 per cm, and no gap is given where it ends well below the cells' lowest transitions. The index is at 633 nm, from ε∞ in a finite field, with that spectrum's dispersion.", "check_against_measurements": {"summary": "Against measurements on dense films and bulk glasses of oxides and oxynitrides, this method's mean error, and its root-mean-square error in a change, were: density 1% low and 5% (45 cases); Young's modulus 18% low and 21% (29 cases); index 1% high and 3% (34 cases); dielectric constant κ 3% low and 37% (76 cases); Tauc gap 13% low and 23% (31 cases, and 1 with no value). Over amorphous materials of all sorts, they were 1% high and 2% for 50 bond lengths, and 1% high and 13% for 53 coordination numbers. No formation energy or thermal conductivity was compared.", "properties": {"density": {"bar": "met", "least_change_taken_as_resolved": "12%"}, "Young's modulus": {"bar": "missed, with an error in a change of 21% (23% among films), against a bar of 11% and 64% for predicting no change", "least_change_taken_as_resolved": "26%"}, "refractive index": {"bar": "missed, with an error in a change of 4.1% among films, against a bar of 3.5% and 19% for predicting no change", "least_change_taken_as_resolved": "7%"}, "dielectric constant κ": {"bar": "missed, with an error in a change of 37% (45% among films), against a bar of 15% and 90% for predicting no change", "least_change_taken_as_resolved": "57%"}, "Tauc gap": {"bar": "missed, with an error in a change of 23%, against a bar of 9% and 39% for predicting no change", "least_change_taken_as_resolved": "26%"}, "mean bond length": {"bar": "missed, with an error in a change of 2.7% among films, against a bar of 2% and 22% for predicting no change", "least_change_taken_as_resolved": "4%"}, "mean coordination number": {"bar": "missed, with an error in a change of 13% (15% among films), against a bar of 10% and 69% for predicting no change", "least_change_taken_as_resolved": "17%"}}}, "density_g_per_cm3": {"mean": 3.124, "standard_error": 0.057, "cells": 6}, "youngs_modulus_gpa": {"mean": 69.155, "standard_error": 5.239, "cells": 6}, "refractive_index": {"mean": 1.658, "standard_error": 0.018, "cells": 4}, "static_dielectric_constant": {"mean": 7.815, "standard_error": 0.378, "cells": 4}, "tauc_gap_ev": {"mean": 4.912, "standard_error": 0.076, "cells": 4}, "mean_coordination": {"mean": 4.151, "standard_error": 0.038, "cells": 6}, "mean_bond_length_angstrom": {"mean": 1.857, "standard_error": 0.005, "cells": 6}, "formation_energy_ev_per_atom": {"mean": -2.63, "standard_error": 0.011, "cells": 6}, "reuss_lower_bound_on_youngs_modulus_gpa": 56.236, "neighbours": {"Al": {"O": {"number": 4.295, "median_distance_angstrom": 1.776}}, "B": {"O": {"number": 3.112, "median_distance_angstrom": 1.381}}, "Ca": {"O": {"number": 6.643, "median_distance_angstrom": 2.411}}, "O": {"Al": {"number": 0.558, "median_distance_angstrom": 1.776}, "B": {"number": 1.065, "median_distance_angstrom": 1.381}, "Ca": {"number": 0.823, "median_distance_angstrom": 2.411}, "Zn": {"number": 0.726, "median_distance_angstrom": 1.988}}, "Zn": {"O": {"number": 4.316, "median_distance_angstrom": 1.988}}}, "spectrum": {"note": "Near and below the gap it includes the defect states that so fast a quench leaves.", "photon_energy_ev": [3.9, 4.4, 4.9, 5.4, 5.9, 6.4, 6.9, 7.4, 7.9], "epsilon_2": [0.0, 0.001, 0.009, 0.068, 0.136, 0.311, 0.442, 0.583, 0.779]}, "notes_on_the_results": {"remarks": ["HSE06's highest filled and lowest empty levels at Γ, which may be a defect's, lie 5.37, 4.33, 4.78, 5.12 eV apart in the cells. It puts the six levels on each side of the gap 1.29 eV further apart, on average, than r²SCAN does.", "Tauc's line is fitted to the cells' mean r²SCAN spectrum of independent electrons, raised by that much, where α is 30,000 to 200,000 cm⁻¹. α first reaches 10,000 cm⁻¹ at 5.40 eV and 100,000 cm⁻¹ at 7.15 eV.", "The cells' own indices are 1.689, 1.619, 1.689, 1.634, and those cells' mean density is 3.149 g/cm³."]}, "run_times": ["melt and quench on the learned potential PET-MAD-S 1.6 (with VASP's single points, to correct its pressure), 6 runs (97 to 102 atoms): 5,759 to 9,023 s each on 4 vCPUs (AMD EPYC).", "r²SCAN+rVV10 relaxation in VASP, 6 runs (97 to 102 atoms): 455 to 2,091 s each on 16 vCPUs (AMD EPYC, Intel Xeon).", "r²SCAN response to a field in VASP, 4 runs (97 to 102 atoms): 1,393 to 2,448 s each on 16 vCPUs (AMD EPYC, Intel Xeon).", "r²SCAN+rVV10 force constants in VASP, 4 runs (97 to 102 atoms): 1,008 to 1,503 s each on 16 vCPUs (AMD EPYC, Intel Xeon).", "r²SCAN+rVV10 elastic constants in VASP, 6 runs (97 to 102 atoms): 1,540 to 2,767 s each on 16 vCPUs (AMD EPYC, Intel Xeon).", "HSE06 levels in VASP, 4 runs (97 to 102 atoms): 170 to 220 s each on 16 vCPUs (AMD EPYC).", "r²SCAN optical spectrum in VASP, 4 runs (97 to 102 atoms): 462 to 792 s each on 16 vCPUs (AMD EPYC)."]}